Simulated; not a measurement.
{"formula": "Sc6P5Se", "space_group": "C2/m", "property": "Bader charges", "method": {"name": "r²SCAN, with Bader's analysis of the density", "program": "our DFT code", "known_error": "In our tests on over 100 crystals, our DFT code's and VASP's mean charges of an element differed by 0.01 e in the median, and by about 0.3 e at most, in perchlorates, where our DFT code's match a calculation with all the electrons."}, "notes": ["A Bader charge is not an oxidation state: in a salt it's usually smaller, and in an alloy it also counts how the atoms share the space.", "Our own script averages the atoms' charges, and gives any maximum of the density on a bond between two like atoms of a non-metal or metalloid to those atoms.", "Electrons between the atoms, as in an electride, count as an atom's unless the density has a maximum there."], "structure": {"cell": {"a": 6.541, "b": 11.323, "c": 6.541, "beta": 109.45}, "sites": [["Sc", "4i", 0.2416, 0, 0.7553], ["Sc", "8j", 0.2429, 0.1719, 0.2443], ["P", "2a", 0, 0, 0], ["P", "4g", 0, 0.336, 0], ["P", "4h", 0, 0.1671, 0.5], ["Se", "2d", 0, 0.5, 0.5]], "relaxed_in": "r²SCAN", "starting_structure": "a calculated one from the Alexandria database"}, "values": {"mean_charges_e": {"Sc": 1.71, "P": -1.77, "Se": -1.37}, "mean_basin_volumes_Å3": {"Sc": 10.6, "P": 27.4, "Se": 27.8}}, "ground_state": {"method": "r²SCAN", "program": "our DFT code", "energy_above_hull_meV_per_atom": 0, "magnetic_order": "none"}, "run_times": {"this_property": ["Our DFT code, r²SCAN single point with Bader charges (12 atoms, 448 k-points): 15 s on 16 vCPUs (AMD EPYC)."]}}